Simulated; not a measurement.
{"formula": "Ca2MgWN4", "space_group": "Pmn2_1", "property": "Seebeck coefficient against doping and temperature", "of": {"carriers": "holes"}, "method": {"name": "Boltzmann equation at a constant relaxation time, on HSE06's bands with spin–orbit coupling, as our own script fitted them to its levels and r²SCAN's", "program": "The DFT code and BoltzTraP2 26.3.1", "known_error": "In our only tests with gaps over 1 eV in r²SCAN, on three oxides and TiCoSb, whose gaps reach 2.2 eV, it fell short of all 14 measured coefficients, typically by a third."}, "notes": ["BoltzTraP2 interpolated the bands from 151 k-points that symmetry leaves distinct, and misses further points near the edges by about 1 meV.", "Each mass is that of one parabolic band with as many holes and the same conductivity or Seebeck coefficient.", "The values without an axis are for grains of all orientations side by side.", "While one sign of carrier conducts, the coefficient depends on how the relaxation time changes with energy, and not on its length. The second set of values has scattering in proportion to the density of states, which in doped crystals missed measurements by more, nearly always falling short, and sometimes had the wrong sign.", "Doping only moves the Fermi level in the static crystal's bands, which is crude at 10²¹ per cm³. Phonon drag and polarons are left out, and whether the crystal can be so doped or so heated isn't calculated.", "The remaining notes are on the crystal's structure and ground state.", "The gap in r²SCAN is typically 20 to 30% too narrow, by our tests."], "caution": "Some of these results are doubtful; see the notes after them.", "values": {"net_doping_per_cm3": [1e+18, 1e+19, 1e+20, 1e+21], "seebeck_coefficient_microvolt_per_K": {"300 K": [636, 438, 244, 90], "600 K": [732, 534, 338, 158], "900 K": [786, 587, 390, 199]}, "seebeck_coefficient_with_scattering_by_density_of_states_microvolt_per_K": {"300 K": [583, 386, 193, 34], "600 K": [667, 469, 272, 89], "900 K": [722, 523, 326, 135]}, "seebeck_coefficient_by_axis_microvolt_per_K": {"a": {"300 K": [663, 465, 271, 116], "600 K": [769, 571, 374, 191], "900 K": [827, 629, 431, 240]}, "b": {"300 K": [634, 436, 242, 89], "600 K": [732, 534, 338, 159], "900 K": [784, 586, 389, 198]}, "c": {"300 K": [634, 436, 242, 84], "600 K": [723, 525, 328, 146], "900 K": [773, 575, 377, 185]}}, "conductivity_over_relaxation_time_1e18_per_ohm_m_s": {"300 K": [0.011, 0.11, 1.0, 8.2], "600 K": [0.0079, 0.079, 0.77, 6.6], "900 K": [0.0058, 0.058, 0.57, 5.1]}, "conductivity_over_relaxation_time_by_axis_1e18_per_ohm_m_s": {"a": {"300 K": [0.0024, 0.024, 0.24, 2.5], "600 K": [0.0023, 0.023, 0.23, 2.2], "900 K": [0.002, 0.02, 0.2, 1.9]}, "b": {"300 K": [0.018, 0.18, 1.7, 13], "600 K": [0.013, 0.13, 1.3, 11], "900 K": [0.0095, 0.094, 0.93, 8.3]}, "c": {"300 K": [0.012, 0.12, 1.2, 9.0], "600 K": [0.0085, 0.085, 0.83, 6.9], "900 K": [0.006, 0.06, 0.59, 5.1]}}, "fermi_level_below_the_valence_band_top_eV": {"300 K": [-0.13, -0.07, -0.01, 0.09], "600 K": [-0.32, -0.2, -0.08, 0.06], "900 K": [-0.55, -0.37, -0.19, 0.01]}, "conductivity_mass_in_electron_masses": {"300 K": [2.6, 2.6, 2.7, 3.4], "600 K": [3.6, 3.6, 3.6, 4.3], "900 K": [4.8, 4.8, 4.9, 5.5]}, "seebeck_mass_in_electron_masses": {"300 K": [3.0, 3.0, 3.0, 3.2], "600 K": [3.2, 3.2, 3.2, 3.3], "900 K": [3.2, 3.2, 3.2, 3.2]}, "highest_power_factor_over_relaxation_time_1e10_W_per_m_K2_s": {"300 K": 7.5, "600 K": 16, "900 K": 20}, "doping_at_that_power_factor_per_cm3": {"300 K": 3e+20, "600 K": 9e+20, "900 K": 1e+21}, "seebeck_coefficient_at_that_power_factor_microvolt_per_K": {"300 K": 153, "600 K": 163, "900 K": 199}, "gap_of_these_bands_eV": 3.68}, "structure": {"cell": {"a": 7.071, "b": 6.418, "c": 5.427}, "sites": [["Ca", "4b", 0.2471, 0.1762, 0], ["Mg", "2a", 0, 0.3476, 0.4828], ["W", "2a", 0, 0.6616, 0.9754], ["N", "2a", 0, 0.3936, 0.104], ["N", "2a", 0, 0.6379, 0.6376], ["N", "4b", 0.2273, 0.8069, 0.0517]], "relaxed_in": "r²SCAN", "starting_structure": "a calculated one from the Alexandria database"}, "ground_state": {"method": "r²SCAN", "program": "dft", "energy_above_hull_meV_per_atom": 35, "magnetic_order": "none"}, "notes_on_the_results": {"notes": ["The bands are r²SCAN's, corrected by a fit to HSE06's own levels at 38 k-points. Near the edges the fit misses a point that is left out of it by about 3 meV, on average.", "The bands have a gap of 3.68 eV, against a gap of 2.98 eV in r²SCAN with spin–orbit coupling.", "Within 0.3 eV of their top, the valence bands have maxima at the zone-boundary point k = (0, 0.5, 0) (one valley), at the zone-boundary point k = (0.5, 0.5, 0) (one valley, 0.07 eV lower), at the zone-boundary point k = (0, 0.5, 0) (one valley, 0.16 eV lower) and at the zone-boundary point k = (0.5, 0, 0.5) (one valley, in one spin–orbit branch, 0.29 eV lower). Here k is in the reciprocal axes of the conventional cell. Valleys with a barrier of under 15 meV between them count as one. Where the coupling parts the spins, a valley that is named for a point may lie beside it.", "The highest power factor is sought among the dopings of 10¹⁷ to 10²¹ per cm³ that give the coefficient the carriers' own sign, and leave the Fermi level within 0.5 eV of the gap. At 900 K it is still rising at one of those limits."]}, "run_times": {"this_property": ["r²SCAN+SOC single point with band energies, 7 runs (16 atoms, 48 k-points): from 17 s (bands at 5 k-points) to 58 s (bands at 63 k-points) on 16 vCPUs (Intel Xeon), summing to 4.3 min.", "Gaussian-process model of a hybrid's correction to the bands, 3 runs: 1 to 2 s each on 4 vCPUs, summing to 5 s.", "HSE06+SOC single point with band energies, 3 runs (16 atoms, 3×3×3 k-mesh, light settings): from 2.6 min to 2.7 min (both of those: bands at 9 k-points) on 16 vCPUs (Intel Xeon), summing to 8.0 min.", "BoltzTraP2, band interpolation and Boltzmann transport (16 atoms, 28 bands, 151 irreducible k-points): 9 s on 4 vCPUs (AMD EPYC).", "BoltzTraP2, band interpolation and search for valleys (16 atoms, 28 bands, 151 irreducible k-points): 3 s on 4 vCPUs (AMD EPYC).", "Together these used 3.3 vCPU-hours."]}}